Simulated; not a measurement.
{"formula": "C22H32N2O5", "space_group": "P1", "property": "electric field gradients and quadrupole couplings", "method": {"name": "r²SCAN+rVV10", "program": "dft", "known_error": "In our tests on 74 crystals, 83 quadrupole couplings of various elements lay typically 10% from the measured ones, and within 25% four times in five, though small ones can be far off."}, "notes": ["The gradients are for atoms at rest. Vzz is the tensor's principal value of largest size. A coupling is the size of eQVzz/h, for the isotope's tabulated quadrupole moment Q (Stone, IAEA, INDC(NDS)-0833, 2021). A site's number counts its element's sites in the structure's order.", "Our tests had no ²H, and no ¹⁴N in a molecule. Where water or a CH₃, NH₃ or NH₄ group turns, a measured coupling is an average, and can be far smaller.", "The remaining notes are on the crystal's structure and ground state.", "In a crystal of molecules, the gap in r²SCAN+rVV10 was typically 35 to 45% narrower than by G₀W₀ in our tests."], "caution": "Some of these results are doubtful; see the notes after them.", "structure": {"cell": {"a": 4.985, "b": 10.019, "c": 10.757, "alpha": 92.17, "beta": 95.56, "gamma": 102.3}, "sites": [["C", "1a", 0, 0, 0], ["C", "1a", 0.0126, 0.4412, 0.2967], ["C", "1a", 0.04, 0.5845, 0.9263], ["C", "1a", 0.0541, 0.5915, 0.7853], ["C", "1a", 0.0815, 0.7386, 0.7434], ["C", "1a", 0.0798, 0.8218, 0.3619], ["C", "1a", 0.135, 0.6915, 0.364], ["C", "1a", 0.163, 0.3661, 0.9645], ["C", "1a", 0.2146, 0.131, 0.9906], ["C", "1a", 0.3598, 0.1205, 0.8737], ["C", "1a", 0.4078, 0.1632, 0.1115], ["C", "1a", 0.6106, 0.1909, 0.4926], ["C", "1a", 0.6772, 0.0659, 0.5542], ["C", "1a", 0.6809, 0.6081, 0.6221], ["C", "1a", 0.691, 0.7381, 0.2078], ["C", "1a", 0.7452, 0.6079, 0.21], ["C", "1a", 0.7872, 0.5076, 0.7105], ["C", "1a", 0.7879, 0.7465, 0.6938], ["C", "1a", 0.8193, 0.2451, 0.4014], ["C", "1a", 0.8278, 0.3835, 0.6369], ["C", "1a", 0.8574, 0.8453, 0.2841], ["C", "1a", 0.9674, 0.5835, 0.2886], ["H", "1a", 0.1021, 0.9158, 0.0196], ["H", "1a", 0.1744, 0.8154, 0.8189], ["H", "1a", 0.2143, 0.4388, 0.3453], ["H", "1a", 0.2092, 0.9054, 0.4213], ["H", "1a", 0.2097, 0.1081, 0.7907], ["H", "1a", 0.2372, 0.6378, 0.9766], ["H", "1a", 0.213, 0.7551, 0.6671], ["H", "1a", 0.2287, 0.549, 0.7626], ["H", "1a", 0.3094, 0.6732, 0.4242], ["H", "1a", 0.2902, 0.1796, 0.1892], ["H", "1a", 0.4497, 0.0303, 0.8766], ["H", "1a", 0.4084, 0.1636, 0.437], ["H", "1a", 0.4084, 0.3214, 0.5942], ["H", "1a", 0.5028, 0.0765, 0.1308], ["H", "1a", 0.5242, 0.209, 0.8651], ["H", "1a", 0.4569, 0.5794, 0.6005], ["H", "1a", 0.5724, 0.2529, 0.1059], ["H", "1a", 0.5182, 0.0257, 0.6143], ["H", "1a", 0.5166, 0.7562, 0.1474], ["H", "1a", 0.6149, 0.5246, 0.1502], ["H", "1a", 0.6297, 0.473, 0.7734], ["H", "1a", 0.687, -0.0137, 0.4839], ["H", "1a", 0.6651, 0.7553, 0.7717], ["H", "1a", 0.7735, 0.6076, 0.5339], ["H", "1a", 0.7732, 0.4002, 0.9647], ["H", "1a", 0.7801, 0.8329, 0.6358], ["H", "1a", 0.8171, 0.9474, 0.2835], ["H", "1a", 0.8763, 0.0939, 0.6111], ["H", "1a", 0.8645, 0.9738, 0.9126], ["H", "1a", 0.8764, 0.0119, 0.0761], ["H", "1a", 0.879, 0.6337, 0.956], ["H", "1a", 0.9897, 0.3869, 0.2051], ["O", "1a", 0.0449, 0.2345, 0.9779], ["O", "1a", 0.0578, 0.3625, 0.6197], ["O", "1a", 0.4095, 0.4112, 0.9563], ["O", "1a", 0.8, 0.3701, 0.3693], ["O", "1a", 0.9741, 0.181, 0.3593], ["N", "1a", 0.5948, 0.2993, 0.5832], ["N", "1a", 0.9758, 0.4448, 0.9637]], "relaxed_in": "r²SCAN+rVV10", "starting_structure": "a measured one from the Crystallography Open Database"}, "values": {"sites": {"C1": {"Vzz_1e21_V_per_m2": 0.59, "asymmetry": 0.35}, "C2": {"Vzz_1e21_V_per_m2": 4.79, "asymmetry": 0.17}, "C3": {"Vzz_1e21_V_per_m2": 2.89, "asymmetry": 0.23}, "C4": {"Vzz_1e21_V_per_m2": -1.04, "asymmetry": 0.5}, "C5": {"Vzz_1e21_V_per_m2": 0.49, "asymmetry": 0.75}, "C6": {"Vzz_1e21_V_per_m2": 2.9, "asymmetry": 0.18}, "C7": {"Vzz_1e21_V_per_m2": 2.94, "asymmetry": 0.18}, "C8": {"Vzz_1e21_V_per_m2": -2.33, "asymmetry": 0.92}, "C9": {"Vzz_1e21_V_per_m2": 4.86, "asymmetry": 0.02}, "C10": {"Vzz_1e21_V_per_m2": 0.78, "asymmetry": 0.73}, "C11": {"Vzz_1e21_V_per_m2": 0.8, "asymmetry": 0.53}, "C12": {"Vzz_1e21_V_per_m2": 2.53, "asymmetry": 0.61}, "C13": {"Vzz_1e21_V_per_m2": 0.89, "asymmetry": 0.19}, "C14": {"Vzz_1e21_V_per_m2": 1.09, "asymmetry": 0.57}, "C15": {"Vzz_1e21_V_per_m2": 2.9, "asymmetry": 0.21}, "C16": {"Vzz_1e21_V_per_m2": 3.07, "asymmetry": 0.09}, "C17": {"Vzz_1e21_V_per_m2": -0.77, "asymmetry": 0.37}, "C18": {"Vzz_1e21_V_per_m2": 0.47, "asymmetry": 0.78}, "C19": {"Vzz_1e21_V_per_m2": 3.63, "asymmetry": 0.97}, "C20": {"Vzz_1e21_V_per_m2": 3.85, "asymmetry": 0.51}, "C21": {"Vzz_1e21_V_per_m2": 3.18, "asymmetry": 0.05}, "C22": {"Vzz_1e21_V_per_m2": 2.45, "asymmetry": 0.49}, "H1": {"Vzz_1e21_V_per_m2": 2.82, "asymmetry": 0.03, "isotope": "2H", "quadrupole_coupling_size_MHz": 0.195, "highest_NQR_line_MHz": 0.148}, "H2": {"Vzz_1e21_V_per_m2": 2.81, "asymmetry": 0.01, "isotope": "2H", "quadrupole_coupling_size_MHz": 0.194, "highest_NQR_line_MHz": 0.146}, "H3": {"Vzz_1e21_V_per_m2": 2.65, "asymmetry": 0.07, "isotope": "2H", "quadrupole_coupling_size_MHz": 0.183, "highest_NQR_line_MHz": 0.14}, "H4": {"Vzz_1e21_V_per_m2": 2.92, "asymmetry": 0.06, "isotope": "2H", "quadrupole_coupling_size_MHz": 0.202, "highest_NQR_line_MHz": 0.154}, "H5": {"Vzz_1e21_V_per_m2": 2.81, "asymmetry": 0.03, "isotope": "2H", "quadrupole_coupling_size_MHz": 0.194, "highest_NQR_line_MHz": 0.147}, "H6": {"Vzz_1e21_V_per_m2": 2.74, "asymmetry": 0.06, "isotope": "2H", "quadrupole_coupling_size_MHz": 0.189, "highest_NQR_line_MHz": 0.145}, "H7": {"Vzz_1e21_V_per_m2": 2.75, "asymmetry": 0.01, "isotope": "2H", "quadrupole_coupling_size_MHz": 0.19, "highest_NQR_line_MHz": 0.143}, "H8": {"Vzz_1e21_V_per_m2": 2.72, "asymmetry": 0.02, "isotope": "2H", "quadrupole_coupling_size_MHz": 0.188, "highest_NQR_line_MHz": 0.142}, "H9": {"Vzz_1e21_V_per_m2": 2.87, "asymmetry": 0.07, "isotope": "2H", "quadrupole_coupling_size_MHz": 0.198, "highest_NQR_line_MHz": 0.152}, "H10": {"Vzz_1e21_V_per_m2": 2.7, "asymmetry": 0.03, "isotope": "2H", "quadrupole_coupling_size_MHz": 0.187, "highest_NQR_line_MHz": 0.141}, "H11": {"Vzz_1e21_V_per_m2": 2.84, "asymmetry": 0.03, "isotope": "2H", "quadrupole_coupling_size_MHz": 0.196, "highest_NQR_line_MHz": 0.149}, "H12": {"Vzz_1e21_V_per_m2": 2.53, "asymmetry": 0.04, "isotope": "2H", "quadrupole_coupling_size_MHz": 0.175, "highest_NQR_line_MHz": 0.133}, "H13": {"Vzz_1e21_V_per_m2": 3.22, "asymmetry": 0.2, "isotope": "2H", "quadrupole_coupling_size_MHz": 0.223, "highest_NQR_line_MHz": 0.178}, "H14": {"Vzz_1e21_V_per_m2": 2.84, "asymmetry": 0.03, "isotope": "2H", "quadrupole_coupling_size_MHz": 0.196, "highest_NQR_line_MHz": 0.149}, "H15": {"Vzz_1e21_V_per_m2": 2.88, "asymmetry": 0.03, "isotope": "2H", "quadrupole_coupling_size_MHz": 0.199, "highest_NQR_line_MHz": 0.151}, "H16": {"Vzz_1e21_V_per_m2": 2.75, "asymmetry": 0.01, "isotope": "2H", "quadrupole_coupling_size_MHz": 0.19, "highest_NQR_line_MHz": 0.143}, "H17": {"Vzz_1e21_V_per_m2": 2.88, "asymmetry": 0.03, "isotope": "2H", "quadrupole_coupling_size_MHz": 0.199, "highest_NQR_line_MHz": 0.151}, "H18": {"Vzz_1e21_V_per_m2": 2.81, "asymmetry": 0.03, "isotope": "2H", "quadrupole_coupling_size_MHz": 0.194, "highest_NQR_line_MHz": 0.147}, "H19": {"Vzz_1e21_V_per_m2": 2.91, "asymmetry": 0.06, "isotope": "2H", "quadrupole_coupling_size_MHz": 0.201, "highest_NQR_line_MHz": 0.154}, "H20": {"Vzz_1e21_V_per_m2": 2.78, "asymmetry": 0.07, "isotope": "2H", "quadrupole_coupling_size_MHz": 0.192, "highest_NQR_line_MHz": 0.147}, "H21": {"Vzz_1e21_V_per_m2": 2.58, "asymmetry": 0.02, "isotope": "2H", "quadrupole_coupling_size_MHz": 0.178, "highest_NQR_line_MHz": 0.135}, "H22": {"Vzz_1e21_V_per_m2": 2.8, "asymmetry": 0.03, "isotope": "2H", "quadrupole_coupling_size_MHz": 0.194, "highest_NQR_line_MHz": 0.147}, "H23": {"Vzz_1e21_V_per_m2": 2.73, "asymmetry": 0.01, "isotope": "2H", "quadrupole_coupling_size_MHz": 0.189, "highest_NQR_line_MHz": 0.142}, "H24": {"Vzz_1e21_V_per_m2": 2.68, "asymmetry": 0.02, "isotope": "2H", "quadrupole_coupling_size_MHz": 0.185, "highest_NQR_line_MHz": 0.14}, "H25": {"Vzz_1e21_V_per_m2": 3.24, "asymmetry": 0.18, "isotope": "2H", "quadrupole_coupling_size_MHz": 0.224, "highest_NQR_line_MHz": 0.178}, "H26": {"Vzz_1e21_V_per_m2": 2.82, "asymmetry": 0.0, "isotope": "2H", "quadrupole_coupling_size_MHz": 0.195, "highest_NQR_line_MHz": 0.146}, "H27": {"Vzz_1e21_V_per_m2": 2.83, "asymmetry": 0.04, "isotope": "2H", "quadrupole_coupling_size_MHz": 0.195, "highest_NQR_line_MHz": 0.149}, "H28": {"Vzz_1e21_V_per_m2": 2.82, "asymmetry": 0.02, "isotope": "2H", "quadrupole_coupling_size_MHz": 0.195, "highest_NQR_line_MHz": 0.147}, "H29": {"Vzz_1e21_V_per_m2": 2.81, "asymmetry": 0.03, "isotope": "2H", "quadrupole_coupling_size_MHz": 0.194, "highest_NQR_line_MHz": 0.147}, "H30": {"Vzz_1e21_V_per_m2": 2.85, "asymmetry": 0.03, "isotope": "2H", "quadrupole_coupling_size_MHz": 0.197, "highest_NQR_line_MHz": 0.149}, "H31": {"Vzz_1e21_V_per_m2": 2.7, "asymmetry": 0.06, "isotope": "2H", "quadrupole_coupling_size_MHz": 0.187, "highest_NQR_line_MHz": 0.143}, "H32": {"Vzz_1e21_V_per_m2": 2.69, "asymmetry": 0.07, "isotope": "2H", "quadrupole_coupling_size_MHz": 0.186, "highest_NQR_line_MHz": 0.142}, "O1": {"Vzz_1e21_V_per_m2": 16.5, "asymmetry": 0.5, "isotope": "17O", "quadrupole_coupling_size_MHz": 10.2, "highest_NQR_line_MHz": 2.93}, "O2": {"Vzz_1e21_V_per_m2": -14.2, "asymmetry": 0.37, "isotope": "17O", "quadrupole_coupling_size_MHz": 8.77, "highest_NQR_line_MHz": 2.56}, "O3": {"Vzz_1e21_V_per_m2": -12.9, "asymmetry": 0.66, "isotope": "17O", "quadrupole_coupling_size_MHz": 7.96, "highest_NQR_line_MHz": 2.23}, "O4": {"Vzz_1e21_V_per_m2": 15.8, "asymmetry": 0.44, "isotope": "17O", "quadrupole_coupling_size_MHz": 9.79, "highest_NQR_line_MHz": 2.84}, "O5": {"Vzz_1e21_V_per_m2": -14.6, "asymmetry": 0.02, "isotope": "17O", "quadrupole_coupling_size_MHz": 9.05, "highest_NQR_line_MHz": 2.72}, "N1": {"Vzz_1e21_V_per_m2": -8.12, "asymmetry": 0.35, "Vzz_axis": "at 86° to the line to its nearest atom, an H", "isotope": "14N", "quadrupole_coupling_size_MHz": 4.02, "highest_NQR_line_MHz": 3.36}, "N2": {"Vzz_1e21_V_per_m2": -8.51, "asymmetry": 0.32, "Vzz_axis": "at 84° to the line to its nearest atom, an H", "isotope": "14N", "quadrupole_coupling_size_MHz": 4.2, "highest_NQR_line_MHz": 3.49}}}, "ground_state": {"method": "r²SCAN+rVV10", "program": "dft", "energy_above_hull_meV_per_atom": 123, "magnetic_order": "none"}, "notes_on_the_results": {"notes": ["By Löwdin's projections, N1's p orbital along the axis of Vzz holds 1.62 electrons, and the two across it 1.23 each on average; N2's p orbital along the axis of Vzz holds 1.65 electrons, and the two across it 1.23 each on average. These counts move charge from anions to cations, so they compare only between sites with like neighbours, and to about 0.03 electron. In our tests such counts followed large changes of a gradient, but not always those of about 10%.", "Where the asymmetry is near 1, Vzz's sign and axis say little."]}, "run_times": {"this_property": ["r²SCAN+rVV10 single point with electric field gradients (61 atoms, 84 k-points): 45 s on 16 vCPUs (Intel Xeon).", "r²SCAN+rVV10 single point (61 atoms, 84 k-points): 77 s on 16 vCPUs (Intel Xeon).", "Together these used 33 vCPU-minutes."]}}